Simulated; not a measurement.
{"formula": "NbTcS4", "space_group": "Pm", "property": "one free layer's structure and bands, and the energy to peel it off the crystal", "method": {"name": "r²SCAN+rVV10, with HSE06 for the gap that is marked so", "program": "dft", "known_error": "In our tests its exfoliation energies lay within the wide scatter of measurements for three crystals and 35% under the one measurement for a fourth, the gaps of 11 monolayers were on average a fifth narrower than tunnelling spectra give on a substrate (which itself narrows them), and the ionisation energies of three dichalcogenides were within 0.15 eV of the usual values on a substrate, so that with the narrow gaps their affinities came out 0.4 to 0.6 eV too large, while wide-gap BN's ionisation energy was 1.5 eV too small. Those tests were all without HSE06."}, "notes": ["X lies along the layer's a, and Y along its b.", "The layer's values leave out spin–orbit coupling.", "The shortest contact between the crystal's layers is S–S.", "The layer was relaxed with about 14 Å of vacuum between its images, keeping its symmetry, and wasn't tested for distortions or unstable vibrations. Its cell is converged to about 0.3% by its stress, with any steps made between relaxations in fixed cells.", "The space group and the ground state are the bulk crystal's, as are the sizes of the errors in the later notes, though their warnings about the method hold for the layer too."], "caution": "Some of these results are doubtful; see the notes after them.", "values": {"exfoliation_energy_meV_per_Å2": 22.9, "exfoliation_energy_meV_per_atom": 68, "layer_band_gap_eV": 0.92, "layer_gap_is_direct": false, "layer_least_direct_gap_eV": 1.47, "layer_valence_top_at": "Γ", "layer_conduction_bottom_at": "X", "layer_band_gap_hse06_eV": 1.43, "layer_ionisation_energy_eV": 6.02, "layer_electron_affinity_eV": 5.11, "layer_magnetic_order": "none", "layer_thickness_between_outermost_nuclei_Å": 3.17, "layer_strain_when_freed_percent": 0.0, "layer_spacing_in_the_crystal_Å": 6.17, "shortest_contact_between_layers_Å": 3.54}, "structure": {"free_layer": {"layer_group_in_its_standard_setting": "pm2m", "cell": {"a": 3.209, "b": 5.549, "gamma": 90.0}, "columns": ["element", "x", "y", "height_Å"], "atoms": [["Nb", 0.0, 0.17, 0.0], ["Tc", 0.5, 0.6676, 0.0], ["S", 0.5, 0.3458, -1.584], ["S", 0.0, 0.83, -1.532], ["S", 0.0, 0.83, 1.532], ["S", 0.5, 0.3458, 1.584]], "relaxed_in": "r²SCAN+rVV10"}, "bulk_crystal": {"cell": {"a": 5.549, "b": 3.209, "c": 6.458, "beta": 107.12}, "sites": [["Nb", "1a", 0, 0, 0], ["Tc", "1b", 0.502, 0.5, 0.0002], ["S", "1a", 0.255, 0, 0.7515], ["S", "1a", 0.4249, 0, 0.2482], ["S", "1b", 0.7364, 0.5, 0.744], ["S", "1b", 0.9122, 0.5, 0.257]], "relaxed_in": "r²SCAN+rVV10", "starting_structure": "a guess, made by putting other elements into another crystal's structure, and relaxing or resizing it with learned potentials"}}, "ground_state": {"method": "r²SCAN+rVV10", "program": "dft", "energy_above_hull_meV_per_atom": 0, "magnetic_order": "none"}, "notes_on_the_results": {"notes": ["Where the edges lie is less sure than the gap, since other valleys may come close.", "In HSE06, by the DFT code, at the same positions and without spin–orbit coupling, the layer's gap is 1.43 eV, indirect by 0.46 eV. The crystal's gap in HSE06 is 0.94 eV.", "The remaining notes are on the crystal's structure and ground state.", "In r²SCAN+rVV10, a gap as narrow as this crystal's is often half the real one, or less."]}, "run_times": {"this_property": ["r²SCAN+rVV10 single point, 6 runs (6 atoms): from 7 s (60 k-points, cell with vacuum) to 13 s (360 k-points) on 4 vCPUs (AMD EPYC), summing to 58 s.", "r²SCAN+rVV10 single point (6 atoms, 360 k-points): 6 s on 16 vCPUs (AMD EPYC).", "r²SCAN+rVV10 relaxation in a fixed cell, 3 runs (6 atoms, 60 k-points, cell with vacuum): from 10 s (4 steps) to 21 s (5 steps) on 4 vCPUs (AMD EPYC), summing to 42 s.", "r²SCAN+rVV10 single point with band energies (6 atoms, 60 k-points, bands at 102 k-points, cell with vacuum): 8 s on 16 vCPUs (AMD EPYC).", "r²SCAN+rVV10 single point with band energies (6 atoms, 60 k-points, bands at 33 k-points, cell with vacuum): 18 s on 4 vCPUs (AMD EPYC).", "HSE06 single point with band energies, 2 runs (6 atoms): 18 s (150 k-points, bands at 6 k-points) and 21 s (70 k-points, bands at 3 k-points) on 16 vCPUs (AMD EPYC).", "HSE06 single point (6 atoms, 150 k-points): 14 s on 16 vCPUs (AMD EPYC).", "Together these used 26 vCPU-minutes."]}}